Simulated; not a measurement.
{"film": "amorphous In–Zn oxide (In:Zn = 1:3)", "defect": "one added H", "method": "Plane-wave PAW DFT in VASP 6.6.1, with the potentials In_d, Ga_d_GW, Zn, O and H, at 450 eV, in a periodic amorphous cell of about 72 metal atoms, made self-consistent at the one k-point (¼, ¼, ¼). Each run begins with a rough one in PBEsol, which in a charged cell gives a BRMIX warning, as it starts from neutral atoms. Every run is a single point at a structure that r²SCAN relaxed in our DFT code, in a cell that a learned potential had quenched. A defect's structure is a minimum from a search about one site. It needn't be the lowest there, nor its charge the stable one. The cell has one defect for about 100 O, and a uniform background cancels any charge. Its O are matched to the perfect film's by the least movement, which also names any vacant site, and a distance from the defect is from the nearest of that site and its H. r²SCAN and LAK are meta-GGAs, and HSE06 is a screened hybrid. A shift is a core electron's binding energy, as XPS sees it, less its element's mean in the perfect cell. An initial-state shift has no hole, and is that of the depth of r²SCAN's 1s level, for the metals too. A shift with the hole comes from the cost in total energy of taking an electron from one atom's O 1s, In 3d, Ga 2p or Zn 2p shell and out of the cell, while the valence electrons relax, without spin, and the atoms and the other core electrons are held. That cost less the 1s level's depth is set against its mean over eight O, or two atoms of that metal, drawn at random from the perfect cell, and the difference is added to the initial-state shift. A defect's cell is aligned with the perfect one on the levels of the half of the atoms that lie furthest from the defect. The atoms described are any hydroxyl's O, the nearest metal to any H on metal and, where electrons are trapped, the nearby metal or pair of metals whose spheres gain most s electrons in r²SCAN. Beside an H, those must also match the metals that hold the electrons in our DFT code. If that leaves no O or no metal, the most changed one is added, which is that within 4 Å whose 1s level the defect moves most, up or down. In, Ga and Zn count as bonded to O within 2.65, 2.35 and 2.5 Å, and to H within 2.45, 2.2 and 2.25, and H to O within 1.3.", "film's_making": "The film is modelled by 7 cubic, periodic and stoichiometric cells of 153 atoms, with no surface and no hydrogen of their own. A learned potential cooled each from a melt, at 30 K/ps from 1,900 to 700 K, at no pressure. Most compositions were cooled more slowly, but those like this one then tend to crystallise. 3 more of this film's cells were dropped for beginning to crystallise. r²SCAN relaxed the cells to zero pressure, though a cube keeps a shear stress of about 1 GPa, and aged them: it put a vacancy (neutral, and +2) or a proton at each O, or a hydride beside each metal atom, relaxed, undid that and relaxed again, and kept any form that was over 0.04 eV lower with no O–O or metal–metal bond. A wider search can still find lower ones. A sputtered or ALD film isn't made so, and its structure may differ.", "known_errors": "An initial-state shift can have the wrong sign beside a defect: in our first 450 or so defects, r²SCAN's hole added 0.4 to 1.0 eV at a hydroxyl, and took 0.3 to 1.0 eV from a metal with trapped electrons, 0.2 ± 0.1 from a hydride's metal and 0.1 ± 0.2 from an O beside a vacancy. Beside a charged defect that was alone, with no free carriers, the shifts would be roughly 0.2 eV higher for each positive charge and lower for each negative one, which can be 100% of them, and that isn't added. The few drawn atoms leave the zero of the shifts with a hole unsure by about 0.04 eV, or 8% of a shift of 0.5 eV. In five defects' cells, a cutoff of 600 eV or four k-points moved r²SCAN's shifts by at most 0.01 eV, or 2% of their mean size. Between gases, such shifts were within about 5% of those of PySCF with all electrons, though each metal had only two or three gases. No larger cell was tried, and no second code has repeated a film.", "lab_check": "Against hydroxyls' measured O 1s shifts in eight crystalline hydroxides and oxyhydroxides, r²SCAN's were 14% (0.16 eV) off on average, mostly too small, which passes our bar of 25%. LAK's and HSE06's were 12% off. In amorphous InGaZnO₄, ZnGa₂O₄ and ZnAl₂O₄, seven separations of O 1s from a metal's line, less the same in that metal's own oxide, were 92% (0.23 eV) off in r²SCAN, which misses that bar, though the sources themselves scatter by 0.1 to 0.3 eV. The shifts of metal–metal bonds in GaSe and InSe had the right sign and were 33% too small, but are too few for a test. No shift at a vacancy or a hydride was checked.", "series": "XPS shifts: added H atoms in amorphous In–Zn oxide (In:Zn = 1:3)", "cell": {"name": "cell 6, site 74", "atoms_with_no_defect": "In18 Zn54 O81", "side_Å": 12.46, "film's_density_g/cm³": 6.03}, "charge": "+1", "hydrogen_is": "a hydroxyl", "atoms_within_4_Å_of_the_defect_or_described_below,_by_their_numbers_in_this_cell,_xyz_in_Å": "H 153: 0.00 0.00 0.00; O 85: 0.46 0.87 -0.12; O 151: -0.76 -1.57 0.57; Zn 68: 0.38 1.45 1.81; O 145: -1.64 -0.02 -1.77; Zn 34: -0.63 1.64 -1.69; Zn 65: -2.46 -0.73 -0.18; Zn 47: 0.82 -2.45 -0.14; In 15: 2.06 0.41 -1.56; O 137: 1.31 -1.54 -1.93; O 74: -1.37 0.78 2.55; Zn 50: -0.49 -1.38 -2.67; In 9: -0.75 -1.33 2.66; O 139: 1.24 -0.03 2.85; O 143: 3.33 0.12 0.18; O 75: 0.87 1.64 -2.98; O 124: -3.64 0.65 0.61; O 129: -1.86 2.99 -1.35; O 79: 1.40 3.10 1.73; Zn 32: 3.12 0.14 2.22; O 115: 2.54 -2.91 0.52", "atoms": [{"line": "O 1s of atom 85", "is": "a hydroxyl's O", "neighbours_(and_how_many_O_each_metal_has)": "Zn at 2.02 Å (4 O), Zn at 2.06 Å (4 O), In at 2.20 Å (5 O); H at 0.990 Å", "from_the_defect_Å": 0.99, "in_the_perfect_film": "Zn at 1.95 Å (4 O), Zn at 1.96 Å (4 O), In at 2.10 Å (5 O), Zn at 2.14 Å (4 O)", "moved_from_there_Å": 0.79, "initial-state_shift_in_r²SCAN_eV": 1.12, "of_which_the_change_from_the_perfect_film_eV": 1.11, "shift_with_the_hole_eV": {"r²SCAN": 1.86, "LAK": 2.0, "HSE06": 1.91}}, {"line": "Zn 2p of atom 34", "is": "the most changed metal within 4 Å", "neighbours": "O at 1.86, 1.94, 1.97 and 2.06 Å; nearest metal In at 2.96 Å", "from_the_defect_Å": 2.44, "in_the_perfect_film": "O at 1.88, 1.94, 1.95 and 2.04 Å; nearest metal In at 2.90 Å", "moved_from_there_Å": 0.08, "initial-state_shift_in_r²SCAN_eV": 0.14, "of_which_the_change_from_the_perfect_film_eV": 0.38, "shift_with_the_hole_eV": {"r²SCAN": 0.11, "LAK": 0.09, "HSE06": 0.15}}], "other_atoms_within_4_Å": {"columns": "the atom (and its neighbours), its distance from the defect in Å, its initial-state shift in r²SCAN, and the change in that from the perfect film, in eV", "rows": ["O 151 (InZn2, was In2Zn2) 1.84 0.22 0.05", "Zn 68 (4 O) 2.35 0.40 0.14", "O 145 (Zn4) 2.41 -0.09 -0.05", "Zn 65 (4 O) 2.58 0.17 0.01", "Zn 47 (4 O) 2.59 0.35 -0.03", "In 15 (5 O) 2.62 0.45 0.29", "O 137 (InZn3) 2.79 0.81 0.00", "O 74 (In2Zn2) 2.99 0.14 -0.06", "Zn 50 (4 O) 3.05 0.14 0.04", "In 9 (6 O) 3.07 0.19 -0.02", "O 139 (InZn3) 3.11 0.16 -0.03", "O 143 (In2Zn2) 3.33 0.06 0.10", "O 75 (InZn3) 3.51 0.65 0.32", "O 124 (InZn3) 3.75 0.52 0.00", "O 129 (Zn4) 3.77 0.09 0.10", "O 79 (Zn4) 3.81 0.47 0.36", "Zn 32 (4 O) 3.83 0.13 0.02", "O 115 (In2Zn2) 3.90 0.12 0.02"]}, "initial-state_shifts_in_r²SCAN_of_the_cell's_80_O_other_than_a_hydroxyl's": {"mean_change_from_the_perfect_film_of_the_11_within_4_Å_eV": 0.07, "greatest_eV": {"here": 0.81, "at_the_same_sites_in_the_perfect_film": 0.81}, "number_over_+0.8_eV": {"here": 1, "at_the_same_sites_in_the_perfect_film": 1}}, "rough_addition_to_the_shifts_beside_the_defect_if_it_were_alone,_with_no_background_or_free_carriers,_as_a_point_charge_in_the_film's_calculated_static_permittivity_eV": 0.2, "mean_seconds_for_one_hole_on_16_vCPUs,_with_the_last_two_starting_from_r²SCAN's_orbitals": {"the start in PBEsol": 182, "r²SCAN": 344, "LAK": 506, "HSE06": 2003}, "run_times": ["r²SCAN ground state, with core levels and field gradients, in VASP, 2 runs (153 to 154 atoms): 536 to 588 s each on 16 vCPUs (Intel Xeon).", "single points with a core hole in r²SCAN, then LAK, then HSE06, in VASP, 2 runs (154 atoms): 2,784 to 3,287 s each on 16 vCPUs (Intel Xeon).", "LAK ground state, with core levels and field gradients, in VASP (154 atoms): 590 s on 16 vCPUs (AMD EPYC).", "HSE06 ground state, with core levels and field gradients, in VASP (154 atoms): 2,338 s on 16 vCPUs (AMD EPYC)."]}